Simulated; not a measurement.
{"material": "amorphous SiO₂/largely crystalline HfO₂ with an oxide layer of 50% La and 50% Y", "family": "dipole layers between amorphous silica and largely crystalline hafnia", "design": {"dopant": "Y", "codopant": "La", "share": 50}, "added_cations_1e14_per_cm2": {"La": 3.63, "Y": 3.63}, "method": "Learned potentials made this structure. NEP89 quenched the two films, and PET-MAD relaxed them, and then, with every mass set to 25 u, melted the middle of the stack at 5000 K, held it at 3200 K for 4.5 ps, cooled it to 1400 K in 9 ps and then to 100 K, and relaxed it. r²SCAN at 500 eV (PAW, Γ point, dipole correction) then relaxed it for up to 12 steps, towards 0.12 eV/Å. Atoms tagged 0 stayed where the potentials put them, and those tagged 2 moved as one body. The undoped stacks' and crystalline oxides' values were calculated beforehand in the DFT code, with the same PAW files. A threshold shift is the vacuum step of a blank, which is the same stack with a layer of HfO₂, less this stack's.", "check_against_measurements": "This method missed its check: for six elements, differences between mean shifts were 0.32 V off, where 0.25 was allowed and predicting no change gives 0.44. That supports a large change's direction, and not its size. The other quantities are unchecked. Measured with Y alone, in other stacks: −0.14 V for 0.1 nm of its oxide, and −0.22 V for 0.7 nm (Zheng et al., IEEE Transactions on Electron Devices, 2022).", "limits": "There is no silicon channel, gate metal or fixed charge, and the layer was put at the interface by hand. The potentials have no explicit long-range electrostatics. PET-MAD's energies favour large dipoles more than r²SCAN's do, so it probably exaggerates differences between layers. The slab's free faces can set its gap. The melt's height is fixed by an assumed volume for each oxide, which the added thickness mostly repeats.", "note": "This is one small glass. Its step scatters from glass to glass by 0.6 to 1.2 V, depending on the layer, so only the mean of many is a prediction. A state's shares are as the DFT code divides it among the atoms, and another division would give other shares.", "zero_of_the_shifts": "The blank only adds HfO₂ to HfO₂, which should shift nothing, yet its vacuum step lies 0.26 ± 0.05 V from that of the stack with no layer, for an unknown cause. So the zero of these shifts is unsure by about that much, and those from the blank were mostly more negative than the measured ones.", "threshold_shift_of_all_cells_V": {"mean": -0.47, "standard_error": 0.073, "cells": 127, "mean_from_the_stack_with_no_layer": -0.209}, "r2SCAN": {"vacuum_step_hafnia_less_silica_eV": -1.454, "slab_gap_eV": 3.704, "highest_filled_state_shares": {"Si": 0.0, "O": 0.95, "Hf": 0.04, "Y": 0.0, "La": 0.01}, "lowest_empty_state_shares": {"Si": 0.0, "O": 0.39, "Hf": 0.6, "Y": 0.0, "La": 0.0}, "threshold_shift_V": 0.05, "largest_force_left_eV_per_angstrom": 0.073, "dopants": {"La": {"effective_coordination_number": 4.81, "oxygen_bond_angstrom": 2.411, "share_of_its_oxygens_on_Si": 0.35, "share_of_its_oxygens_on_Hf": 0.47}, "Y": {"effective_coordination_number": 4.52, "oxygen_bond_angstrom": 2.223, "share_of_its_oxygens_on_Si": 0.44, "share_of_its_oxygens_on_Hf": 0.39}}, "Si_O_Si_bridges": 44, "oxygens_on_one_Si": 8, "O_O_bonds": 0}, "structure_from_the_learned_potentials": {"cell_angstrom": [10.5, 10.5, 29.0], "elements": "Si O Si O O Si Si O Si O O O O Si O Si O O O O Si O Si O O Si Si Si O O O O Si O O Si O O O Si O O O Si O Si O O O O O O O Si Si O O O O O O O Si Si Si O Si O O Si O O O Hf O O O Hf Hf O Hf O O O O O O O O O O Hf O O O Hf O O O Hf O O O O O Hf O O O Hf O Hf O Hf Hf O Hf O O O O O Hf Hf O Hf Hf O O O Hf O Hf Hf O O Hf O O O Hf O Hf Hf O Y O O O O Y La La O O Y La O La O O O Y O", "tags": "00001100011011111111101000011110101011010100110101001100111000000000110012211121221212212221111111212211222122122122121112221111221221122122211111111111111111111111", "positions_angstrom": [[4.75, 7.036, 8.462], [2.42, 5.132, 5.716], [0.911, 1.338, 5.981], [9.968, 1.146, 5.212], [8.049, 0.616, 11.979], [7.308, 5.632, 9.098], [4.015, 5.354, 6.093], [6.361, 6.863, 8.672], [9.177, 10.267, 5.645], [9.483, 2.725, 11.516], [7.139, 1.649, 14.267], [8.077, 5.046, 7.814], [2.698, 7.015, 11.709], [4.306, 0.931, 10.903], [6.458, 4.436, 9.796], [1.756, 0.391, 12.488], [3.009, 4.786, 10.194], [5.854, 7.409, 16.246], [4.679, 0.512, 9.326], [2.049, 8.651, 9.602], [1.686, 4.754, 9.242], [4.184, 5.686, 7.702], [2.82, 8.573, 11.058], [8.884, 2.545, 7.926], [4.571, 6.675, 5.305], [6.017, 2.934, 6.068], [1.333, 4.062, 6.309], [6.894, 1.576, 12.721], [1.915, 9.237, 12.302], [4.941, 5.459, 12.022], [6.962, 4.534, 15.325], [9.097, 10.41, 7.285], [10.399, 4.039, 11.8], [2.568, 8.235, 5.324], [2.743, 1.029, 11.343], [8.727, 3.839, 6.953], [10.076, 7.964, 9.45], [6.873, 1.733, 9.646], [7.56, 3.459, 5.864], [8.826, 7.789, 10.456], [10.188, 4.301, 6.316], [6.841, 3.047, 11.984], [1.618, 2.688, 5.475], [0.97, 7.788, 8.677], [1.436, 6.255, 8.7], [9.47, 1.141, 11.288], [4.386, 8.223, 7.401], [1.083, 3.9, 12.899], [6.209, 0.022, 7.32], [9.653, 0.758, 9.726], [0.701, 8.116, 7.143], [10.209, 9.089, 5.124], [0.481, 4.361, 10.267], [3.785, 5.916, 11.057], [6.171, 10.5, 5.69], [0.667, 1.459, 7.58], [8.27, 6.23, 10.241], [4.649, 2.575, 10.685], [4.234, 7.101, 9.961], [5.818, 1.536, 5.229], [7.659, 10.104, 5.115], [1.819, 3.884, 7.831], [4.148, 8.184, 5.779], [5.887, 1.155, 8.43], [1.2, 8.951, 5.838], [4.926, 4.071, 5.676], [9.696, 1.158, 8.171], [5.078, 9.391, 5.189], [9.43, 5.165, 12.467], [6.182, 3.007, 10.46], [1.77, 10.483, 5.85], [5.759, 2.565, 7.639], [4.216, 8.058, 19.464], [4.25, 2.504, 23.461], [0.249, 9.508, 21.873], [2.539, 8.227, 17.034], [7.193, 3.865, 20.215], [5.871, 9.402, 19.653], [6.916, 7.754, 22.358], [1.852, 7.594, 20.171], [4.252, 6.003, 23.46], [3.106, 0.755, 23.883], [0.09, 6.969, 17.876], [5.548, 7.753, 23.831], [3.802, 2.752, 19.055], [0.252, 6.006, 21.872], [5.5, 9.507, 21.874], [1.202, 4.596, 16.523], [0.297, 4.254, 23.828], [8.025, 2.504, 22.069], [8.028, 6.004, 22.068], [2.28, 3.776, 18.107], [6.668, 7.617, 20.354], [10.246, 1.986, 15.817], [5.48, 5.333, 19.212], [7.569, 5.91, 19.705], [6.233, 7.751, 13.335], [5.535, 0.746, 12.169], [8.356, 4.254, 23.88], [0.301, 6.292, 19.697], [5.497, 2.505, 21.874], [3.108, 7.755, 23.882], [6.375, 0.833, 20.227], [0.966, 10.166, 19.419], [0.246, 2.503, 21.87], [9.501, 2.503, 23.457], [3.105, 4.255, 23.885], [2.46, 6.843, 14.656], [5.547, 4.253, 23.83], [9.504, 9.503, 23.461], [9.128, 0.825, 20.38], [9.501, 6.003, 23.458], [0.3, 0.755, 23.83], [0.239, 1.049, 17.499], [1.664, 4.254, 22.357], [2.778, 9.505, 22.07], [4.149, 1.23, 16.999], [5.5, 6.004, 21.873], [3.151, 2.896, 16.387], [10.264, 7.18, 15.255], [0.712, 2.597, 18.835], [8.358, 0.756, 23.885], [4.252, 9.505, 23.459], [6.914, 0.754, 22.359], [9.434, 4.807, 19.775], [2.606, 9.277, 18.661], [9.508, 9.558, 19.678], [4.368, 10.408, 18.61], [2.775, 2.505, 22.072], [2.779, 6.003, 22.071], [5.706, 2.59, 19.531], [5.548, 0.756, 23.832], [1.664, 0.754, 22.356], [3.738, 6.166, 19.82], [7.686, 6.017, 17.79], [8.026, 9.505, 22.077], [1.666, 7.754, 22.356], [9.24, 7.527, 20.075], [8.357, 7.752, 23.884], [0.299, 7.756, 23.829], [6.914, 4.254, 22.356], [8.77, 2.225, 18.063], [1.425, 6.616, 16.345], [9.36, 2.726, 19.837], [0.188, 0.535, 12.117], [7.813, 2.629, 16.075], [1.941, 4.822, 20.004], [3.25, 5.643, 17.916], [9.203, 7.926, 12.018], [2.076, 0.989, 13.916], [1.475, 2.896, 14.812], [0.527, 6.956, 13.119], [7.051, 5.575, 13.077], [7.553, 9.301, 18.652], [4.733, 0.029, 15.651], [5.685, 5.455, 16.924], [4.303, 8.416, 14.978], [2.193, 0.52, 17.281], [8.49, 7.923, 16.772], [5.965, 2.391, 17.518], [9.736, 9.837, 17.586], [7.627, 8.788, 10.117], [6.443, 9.156, 11.773], [4.21, 9.426, 11.192]]}, "structure_after_r2SCAN": {"cell_angstrom": [10.5, 10.5, 29.0], "elements": "Si O Si O O Si Si O Si O O O O Si O Si O O O O Si O Si O O Si Si Si O O O O Si O O Si O O O Si O O O Si O Si O O O O O O O Si Si O O O O O O O Si Si Si O Si O O Si O O O Hf O O O Hf Hf O Hf O O O O O O O O O O Hf O O O Hf O O O Hf O O O O O Hf O O O Hf O Hf O Hf Hf O Hf O O O O O Hf Hf O Hf Hf O O O Hf O Hf Hf O O Hf O O O Hf O Hf Hf O Y O O O O Y La La O O Y La O La O O O Y O", "tags": "00001100011011111111101000011110101011010100110101001100111000000000110012211121221212212221111111212211222122122122121112221111221221122122211111111111111111111111", "positions_angstrom": [[4.75, 7.036, 8.462], [2.42, 5.132, 5.716], [0.911, 1.338, 5.981], [9.968, 1.146, 5.212], [8.004, 0.62, 11.927], [7.308, 5.637, 9.082], [4.015, 5.354, 6.093], [6.361, 6.863, 8.672], [9.177, 10.267, 5.645], [9.422, 2.727, 11.496], [7.029, 1.499, 14.212], [8.077, 5.046, 7.814], [2.619, 7.027, 11.615], [4.268, 0.928, 10.84], [6.472, 4.466, 9.843], [1.721, 0.39, 12.386], [2.923, 4.76, 10.176], [5.595, 7.308, 15.924], [4.66, 0.509, 9.28], [2.108, 8.66, 9.498], [1.624, 4.746, 9.212], [4.184, 5.686, 7.702], [2.827, 8.572, 10.97], [8.884, 2.545, 7.926], [4.571, 6.675, 5.305], [6.017, 2.934, 6.068], [1.333, 4.062, 6.309], [6.818, 1.545, 12.665], [1.888, 9.241, 12.194], [4.781, 5.379, 12.04], [6.803, 4.505, 15.034], [9.097, 10.41, 7.285], [10.309, 4.073, 11.684], [2.568, 8.235, 5.324], [2.689, 1.014, 11.221], [8.727, 3.839, 6.953], [10.157, 8.027, 9.575], [6.857, 1.747, 9.646], [7.56, 3.459, 5.864], [8.736, 7.885, 10.337], [10.188, 4.301, 6.316], [6.778, 3.031, 11.98], [1.618, 2.688, 5.475], [0.97, 7.788, 8.677], [1.389, 6.25, 8.682], [9.427, 1.146, 11.264], [4.386, 8.223, 7.401], [1.034, 3.975, 12.722], [6.209, 0.022, 7.32], [9.64, 0.754, 9.716], [0.701, 8.116, 7.143], [10.209, 9.089, 5.124], [0.359, 4.352, 10.144], [3.692, 5.887, 11.036], [6.171, 10.5, 5.69], [0.667, 1.459, 7.58], [8.305, 6.299, 10.141], [4.609, 2.582, 10.626], [4.238, 7.057, 9.964], [5.818, 1.536, 5.229], [7.659, 10.104, 5.115], [1.819, 3.884, 7.831], [4.148, 8.184, 5.779], [5.887, 1.155, 8.43], [1.2, 8.951, 5.838], [4.926, 4.071, 5.676], [9.696, 1.158, 8.171], [5.078, 9.391, 5.189], [9.342, 5.206, 12.317], [6.145, 3.015, 10.447], [1.77, 10.483, 5.85], [5.759, 2.565, 7.639], [3.983, 8.046, 19.1], [4.016, 2.45, 23.081], [0.016, 9.454, 21.493], [2.308, 8.222, 16.69], [6.952, 3.822, 19.853], [5.66, 9.358, 19.276], [6.682, 7.7, 21.979], [1.63, 7.533, 19.811], [4.018, 5.949, 23.08], [2.873, 0.701, 23.503], [-0.131, 6.963, 17.55], [5.315, 7.699, 23.451], [3.596, 2.714, 18.751], [0.018, 5.952, 21.493], [5.266, 9.453, 21.495], [0.958, 4.53, 16.266], [0.063, 4.2, 23.448], [7.792, 2.45, 21.69], [7.794, 5.951, 21.688], [2.072, 3.717, 17.825], [6.432, 7.568, 19.978], [10.08, 1.976, 15.522], [5.239, 5.314, 18.847], [7.341, 5.861, 19.337], [6.083, 7.764, 13.128], [5.485, 0.734, 12.08], [8.122, 4.201, 23.501], [0.06, 6.231, 19.34], [5.263, 2.452, 21.494], [2.874, 7.701, 23.502], [6.17, 0.772, 19.865], [0.755, 10.137, 19.066], [0.013, 2.449, 21.49], [9.268, 2.449, 23.078], [2.872, 4.201, 23.506], [2.237, 6.773, 14.384], [5.314, 4.2, 23.45], [9.27, 9.45, 23.081], [8.916, 0.751, 20.067], [9.267, 5.949, 23.078], [0.066, 0.702, 23.45], [0.042, 0.992, 17.181], [1.431, 4.201, 21.977], [2.544, 9.452, 21.691], [3.979, 1.206, 16.618], [5.266, 5.95, 21.493], [3.042, 2.951, 16.091], [10.066, 7.127, 14.968], [0.521, 2.528, 18.539], [8.124, 0.702, 23.505], [4.018, 9.451, 23.08], [6.681, 0.701, 21.98], [9.207, 4.739, 19.413], [2.407, 9.28, 18.29], [9.292, 9.5, 19.334], [4.193, 10.388, 18.222], [2.541, 2.452, 21.692], [2.545, 5.95, 21.691], [5.492, 2.531, 19.186], [5.314, 0.702, 23.452], [1.43, 0.7, 21.976], [3.505, 6.163, 19.476], [7.469, 5.949, 17.43], [7.793, 9.451, 21.697], [1.433, 7.701, 21.977], [9.011, 7.466, 19.739], [8.124, 7.698, 23.505], [0.065, 7.702, 23.449], [6.68, 4.201, 21.977], [8.603, 2.112, 17.779], [1.24, 6.553, 16.08], [9.18, 2.659, 19.537], [0.136, 0.517, 12.084], [7.718, 2.666, 15.85], [1.706, 4.764, 19.675], [2.965, 5.642, 17.593], [8.85, 8.067, 11.949], [2.052, 0.998, 13.801], [1.347, 2.923, 14.588], [0.362, 7.046, 12.876], [6.939, 5.601, 12.953], [7.358, 9.253, 18.305], [4.537, -0.016, 15.292], [5.434, 5.363, 16.592], [4.12, 8.359, 14.6], [2.013, 0.534, 16.952], [8.276, 7.893, 16.412], [5.778, 2.367, 17.182], [9.544, 9.78, 17.236], [7.589, 8.881, 9.861], [6.511, 9.18, 11.645], [4.206, 9.411, 11.142]]}, "run_times": ["melt and quench of 2 cells with the learned potential PET-MAD, 64 runs (164 atoms): 2,555 to 6,030 s each on 4 vCPUs (AMD EPYC, Intel Xeon).", "r²SCAN relaxation, 128 runs (164 atoms): 91 to 1,056 s each on 16 vCPUs (AMD EPYC, Intel Xeon).", "HSE06 single point, 4 runs (164 atoms): 394 to 1,043 s each on 16 vCPUs (AMD EPYC, Intel Xeon)."]}